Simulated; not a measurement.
{"formula": "Pb4Cu(SO4)2(OH)6", "space_group": "P-1", "property": "lattice thermal conductivity", "of": {"temperature_K": 600}, "method": {"name": "the phonons' Boltzmann equation with three-phonon, four-phonon and isotope scattering but none by spins, and wave-like tunnelling between branches, on forces from r²SCAN", "program": "The DFT code, phono3py 4.13 and FourPhonon 1.3, with our own scripts for the force constants", "known_error": "In our tests near 300 K, some in PBEsol, crystals that were too anharmonic for this method or had imaginary modes came out at 0.3 to 4 times the measured value."}, "notes": ["The forces are those of the ferromagnetic state that was calculated, at 0 K. Heat that the spins carry is left out, and so is their scattering of phonons. That scattering would lower the lattice's part, above all where the spins are disordered. In our test at 300 K, MnF₂, MnO and MnTe, and NiO and Fe₂O₃ with a U, came out at 0.7 to 1.4 times their measured conductivities, but Cr₂O₃ at 3.4 times.", "An element's sites are numbered in the order in which the structure lists them.", "Wavevectors q are in the reciprocal axes of the conventional cell.", "The vibrations are calculated without spin–orbit coupling, which can shift them with such heavy atoms.", "The remaining notes are on the crystal's structure and ground state.", "r²SCAN can choose the wrong magnetic order, or give one to a crystal that really has none."], "caution": "Some of these results are doubtful; see the notes after them.", "structure": {"cell": {"a": 5.816, "b": 7.984, "c": 7.993, "alpha": 112.09, "beta": 97.54, "gamma": 100.16}, "sites": [["Pb", "2i", 0.3699, 0.2549, 0.4885], ["Pb", "2i", 0.4424, 0.7288, 0.9538], ["Cu", "1a", 0, 0, 0], ["H", "2i", 0.157, 0.3432, 0.1953], ["H", "2i", 0.1809, 0.5898, 0.551], ["H", "2i", 0.2178, 0.919, 0.7504], ["S", "2i", 0.0606, 0.7366, 0.2779], ["O", "2i", 0.0836, 0.8085, 0.483], ["O", "2i", 0.1692, 0.5757, 0.2165], ["O", "2i", 0.1906, 0.8847, 0.2301], ["O", "2i", 0.1968, 0.317, 0.8104], ["O", "2i", 0.2102, 0.2312, 0.1861], ["O", "2i", 0.2751, 0.9565, 0.8821], ["O", "2i", 0.3227, 0.564, 0.6041]], "relaxed_in": "r²SCAN", "starting_structure": "a measured one from the Crystallography Open Database"}, "values": {"conductivity_W_per_m_K": null}, "ground_state": {"method": "r²SCAN", "program": "dft", "energy_above_hull_meV_per_atom": 0, "magnetic_order": "ferromagnetic", "kind_of_order_is_decided_in_this_method": false}, "notes_on_the_results": {"notes": ["The conductivity isn't settled, since at 600 K the calculated widths of its phonons are on average 33.5% of their frequencies, counting none as over 100%, and we trust this perturbation theory only up to 8%. Without four-phonon scattering, whose calculated rates are unsure once they are so high, the mean width would be 8.8%. The fitted force constants give no imaginary phonon.", "The solution itself came to 1.02 W/(m K), as a mean over directions. That and the figures below may be far off, and count as no values. In our tests, crystals that were too anharmonic mostly came out at 0.4 to 0.9 times their measured conductivities, but CuI at 4 times. The force constants were fitted to the forces in 142 randomly displaced supercells, with Born charges found by perturbation theory with PBEsol+U, on the crystal as relaxed in that, with a U of 7 eV on Cu.", "By direction, the solution came to 1.12 W/(m K) along a, 0.98 along b and 0.97 along c, and its principal values are 0.85, 0.98 and 1.23. The lowest lies 43° from b.", "The heat capacity is 2.78 MJ/(m³ K). In displacements as large as classical thermal motion's, the cubic forces are 23% of the harmonic ones. The strongest bonds set that figure, which says little of a loosely held atom. Over all the modes, most of which carry little heat, the phonons' widths are on average 33.5% of their frequencies, and would be 8.8% without four-phonon scattering. Four-phonon collisions make 31% of the scattering of those that carry the heat.", "Half of the heat is carried by phonons below 31 cm⁻¹, and nine tenths below 140, in a spectrum that reaches 3729 and whose widest gap runs from 1151 to 3489. Half is carried by free paths of over 4.1 nm, in modes that hold 0.33% of the heat capacity. Half is carried by phonons that are faster than 1.6 km/s, and half by those that live longer than 2.4 ps. These medians follow whichever modes still carry the heat, so more scattering can raise them.", "By frequency, in steps of 50 cm⁻¹ from zero, the shares of the heat are 79, 8, 3, 1, 2, 1 and 2%, with 4% above 350. By branch, counted from the lowest at each wavevector, the first 6 carry 24, 30, 23, 2, 1 and 1%, and the other 75 together 18%.", "These are the 8 modes with the largest shares of the heat on this mesh of 225 wavevectors, each with its number of equivalent wavevectors, its frequency, speed and lifetime, and their joint share: branch 3 at q = (0, 1/5, −1/5), ×2, 33 cm⁻¹, 3.0 km/s, 4.6 ps, 5.3%; branch 3 at q = (0, 0, 1/5), ×2, 32 cm⁻¹, 3.0 km/s, 3.2 ps, 3.8%; branch 2 at q = (0, 1/5, 0), ×2, 17 cm⁻¹, 1.8 km/s, 9.7 ps, 3.8%; branch 2 at q = (1/9, 0, −1/5), ×2, 18 cm⁻¹, 1.8 km/s, 8.1 ps, 3.0%; branch 2 at q = (1/9, 0, 0), ×2, 13 cm⁻¹, 1.9 km/s, 8.9 ps, 2.7%; branch 3 at q = (1/9, 0, −1/5), ×2, 34 cm⁻¹, 3.0 km/s, 2.5 ps, 2.6%; branch 1 at q = (0, 0, 1/5), ×2, 15 cm⁻¹, 1.7 km/s, 6.4 ps, 2.4%; branch 3 at q = (1/9, 0, 0), ×2, 20 cm⁻¹, 2.8 km/s, 3.2 ps, 2.3%. The modes nearest Γ also stand for the longer waves that the mesh misses, so their shares, and those of the lowest frequencies, depend on the mesh. The four-phonon rates are sampled at random, so the lifetime and share of a mode that is scattered mostly that way can be far off.", "It would be 12% higher without four-phonon scattering, the same with one isotope of each element, and the same by relaxation times. Tunnelling between modes gives 83% of it, or 0.85 W/(m K), which is left out of the shares of the heat above. Our own correction for the longest sound waves, which phono3py's mesh samples poorly, gives 4% of the conductivity. In grains of 100 nm, whose walls scatter every phonon, it is 1.01 W/(m K), or 99% as much. That includes 0.85 W/(m K) of tunnelling, which was calculated again with the walls' scattering added to the modes' widths. Of the heat in those grains, tunnelling aside, half is carried below 31 cm⁻¹ and nine tenths below 171, and the lowest three branches carry 75%. With tunnelling, the conductivity within such a grain is 1.11 W/(m K) along a, 0.97 along b and 0.96 along c. Tunnelling isn't calculated again for the mean values without four-phonon scattering and with one isotope of each element, but is held at 0.85 W/(m K).", "By the fitted force constants, the lowest optical mode at Γ is 48 cm⁻¹, moving the atoms mostly along a, with 73% of its kinetic energy on Pb (59% on Pb1 and 14% on Pb2) and 19% on O; and the lowest mode of the waves that double the cell, at q = (0, 1/2, 0), is 23 cm⁻¹, moving the atoms mostly along a, with 72% of its kinetic energy on Pb (52% on Pb2 and 19% on Pb1) and 17% on O. Under 40 cm⁻¹ the fit can be off by tens of cm⁻¹, and can hide a weak instability. A mode can be low because its atoms are heavy, so these shares needn't show which atom is held most loosely.", "At 600 K its phonons are strongly damped. Heat then also shifts their frequencies, which is left out, and can change the value by a third or more. The widths and the four-phonon share may be too high, and the conductivity too low, since the crystal has stiff bonds, with phonons up to 3729 cm⁻¹, and where such bonds swing, as in a molecular ion, this method can overstate four-phonon scattering. Hydrogen's zero-point motion is large, and its effect on the force constants is left out. In our test, r²SCAN gave LiH 1.5 times its measured conductivity, and NaH 3 times a pressed pellet's.", "A separate calculation of its harmonic spectrum, by frozen waves, found no imaginary mode at its own wavevectors.", "The remaining notes are on the crystal's structure and ground state.", "The magnetic order is undecided, since the lowest states are too close to rank with confidence.", "Without a U, the gap in r²SCAN of a compound with moments on an open d shell can be several times too narrow."]}, "run_times": {"this_property": ["Drawing of randomly displaced supercells: 5 s on 4 vCPUs (AMD EPYC).", "r²SCAN single point, 146 runs (spin-polarised): from 7 s (81 atoms, 4 k-points) to 72 s (135 atoms, 2×2×2 k-mesh) on 16 vCPUs (AMD EPYC), summing to 65 min.", "PBEsol+U single point, 2 runs (27 atoms, 36 k-points, spin-polarised): 9 s each on 16 vCPUs (AMD EPYC).", "PBEsol+U search for the lowest filling of the orbitals (27 atoms, 12 k-points, spin-polarised, light settings): 18 s on 4 vCPUs (AMD EPYC).", "PBEsol+U relaxation, 2 runs (27 atoms, spin-polarised): 40 s (36 k-points, 12 steps) and 41 s (140 k-points, 2 steps) on 16 vCPUs (AMD EPYC).", "PBEsol+U single point with band energies, 2 runs (27 atoms, 140 k-points, spin-polarised): 37 s (bands at 46 k-points) and 45 s (bands at 152 k-points) on 16 vCPUs (AMD EPYC).", "PBEsol+U DFPT permittivity and Born charges with their ground state (27 atoms, 48 k-points, further k-points of its own for the field's response, spin-polarised): 62 s on 16 vCPUs (AMD EPYC).", "phono3py and FourPhonon, phonon Boltzmann transport with three-phonon scattering and randomly sampled four-phonon processes, after a fit of force constants to given forces (27 atoms, 225 three-phonon q-points): 33 min on 16 vCPUs (AMD EPYC).", "Together these used 27 vCPU-hours."]}}